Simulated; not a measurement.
{"formula": "La5ZnPb3", "space_group": "P6_3/mcm", "property": "relaxed structure and formation energy", "method": {"name": "r²SCAN", "program": "our DFT code", "known_error": "On alloys and other crystals with few anions or none in our tests, it missed measured formation enthalpies by 0.05 eV per atom and volumes by 1.5% on average. Its competing phases and elements may have used any of our builds. Put on one zero, their energies agreed within 0.13 meV per atom in nine of ten, but about one magnetic run in fifty ended in another state."}, "notes": ["A learned potential took the relaxation's first steps, and DFT finished it. No distortion of lower symmetry was looked for, except any that an order of spins or orbitals brings, so the crystal may be unstable against one.", "The values with spin–orbit coupling rest on a further run, with no atom moved and the spins started along c. All the others leave it out. In our tests on six compounds, our DFT code and VASP differed by 0.01 eV per atom on average in the coupling's effect on the formation energy.", "The hull is built from a list of measured and predicted phases of these elements, in the same method. Most of those were relaxed by a learned potential and then loosely by DFT, which in a few left the potential's cell as it was.", "Without spin–orbit coupling, which lowers free atoms of Tl, Pb, Bi and Po, the cohesive energy is too high.", "The states at the Fermi level are averaged over about 0.1 eV.", "A label such as La1 counts that element's sites, in the structure's order.", "The formation energy is relative to double hcp La, hcp Zn and fcc Pb.", "Our list of phases has no other structure of this formula, so none was compared.", "r²SCAN can give a metal moments that are too large, or that the real one lacks, and can choose the wrong order."], "values": {"formation_energy_eV_per_atom": -0.694, "energy_above_hull_meV_per_atom": 38, "cohesive_energy_eV_per_atom": 3.98, "band_gap_eV": 0.0, "states_at_fermi_level_per_eV_per_atom": 0.77, "unenhanced_sommerfeld_coefficient_mJ_per_K2_per_mol_of_atoms": 1.8, "density_g_per_cm3": 7.88, "volume_Å3_per_atom": 32.36, "magnetic_order": "ferromagnetic", "kind_of_order_is_decided_in_this_method": true, "net_moment_μB_per_formula_unit": 2.48, "formation_energy_with_spin_orbit_eV_per_atom": -0.714, "band_gap_with_spin_orbit_eV": 0.0, "states_at_fermi_level_with_spin_orbit_per_eV_per_atom": 0.8, "dimensions_of_bonding": 3, "is_polar": false, "nearest_neighbours_Å": {"La–Zn": 3.17, "La–Pb": 3.3, "La–La": 3.48}, "neighbours": {"La1": "8 La (2 at 3.48 and 6 at 4.03 Å) and 6 Pb at 3.54 Å", "La2": "2 Zn at 3.17 Å, 5 Pb (2 at 3.30, 1 at 3.48 and 2 at 3.63 Å) and 4 La at 4.03 Å", "Zn": "6 La at 3.17 Å", "Pb": "9 La at 3.30 to 3.63 Å"}, "shortest_distances_of_other_pairs_Å": {"Zn–Zn": 3.48}, "lowest_mixture_of_other_formulas": [{"formula": "La4Pb3", "space_group": "I-43d", "share_of_atoms": 0.778, "formation_energy_eV_per_atom": -0.848, "structure_is_from": "the Materials Project"}, {"formula": "LaZn", "space_group": "Pm-3m", "share_of_atoms": 0.222, "formation_energy_eV_per_atom": -0.329, "structure_is_from": "the Materials Project"}], "energy_above_that_mixture_meV_per_atom": 38}, "structure": {"cell": {"a": 9.834, "c": 6.955}, "sites": [["La", "4d", "1/3", "2/3", 0], ["La", "6g", 0.2696, 0, 0.25], ["Zn", "2b", 0, 0, 0], ["Pb", "6g", 0.6235, 0, 0.25]], "relaxed_in": "r²SCAN", "before_relaxation": {"source": "a calculated one from the Materials Project", "space_group": "P6_3/mcm", "cell": {"a": 9.83, "c": 6.936}, "sites": [["La", "4d", "1/3", "2/3", 0], ["La", "6g", 0.2693, 0, 0.25], ["Zn", "2b", 0, 0, 0], ["Pb", "6g", 0.6215, 0, 0.25]]}}, "notes_on_the_results": {"notes": ["The relaxed crystal is itself among the listed phases, one from the Materials Project, and the Materials Project or the COD lists a sample in its space group."]}, "run_times": {"relaxation_and_ground_state": ["Our DFT code, r²SCAN single point, 3 runs (18 atoms): from 23 s (80 k-points, light settings) to 65 s (72 k-points, spin-polarised, light settings) on 4 vCPUs (AMD EPYC), summing to 2.3 min.", "Our DFT code, r²SCAN single point, 15 runs (spin-polarised): from 15 s (18 atoms, 80 k-points, light settings) to 2.1 min (36 atoms, 126 k-points) on 16 vCPUs (AMD EPYC), summing to 11 min.", "Our DFT code, r²SCAN relaxation (18 atoms, 96 k-points, spin-polarised, 5 steps): 54 s on 16 vCPUs (AMD EPYC).", "Our DFT code, r²SCAN single point (18 atoms, 80 k-points, spin-polarised, light settings): 63 s on 16 vCPUs (AMD EPYC).", "Our DFT code, r²SCAN single point with band energies (18 atoms, 252 k-points, bands at 68 k-points, spin-polarised): 82 s on 16 vCPUs (AMD EPYC).", "Our DFT code, r²SCAN single point with density of states (18 atoms, 45 k-points, 360-point k-mesh for the density of states, spin-polarised): 42 s on 16 vCPUs (AMD EPYC).", "Our DFT code, r²SCAN+SOC single point with density of states (18 atoms, 45 k-points, 360-point k-mesh for the density of states): 2.0 min on 16 vCPUs (AMD EPYC).", "Together these used 4.7 vCPU-hours."]}}